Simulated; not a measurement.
{"formula": "K2Ce(PO4)2", "space_group": "P2_1/c", "property": "refractive index and optical absorption", "method": {"name": "r²SCAN by independent particles, moved to HSE06's gap, without excitons, local fields, phonons or spin–orbit coupling", "program": "dft", "known_error": "In our tests on 54 crystals with direct gaps over 1.2 eV, it missed the refractive index measured below the gap by 3% on average, while Abbe numbers were about a quarter too high, and absorption near the edge was often only half the measured."}, "notes": ["r²SCAN misplaces the f levels of Ce, so the transitions from or to them are unreliable.", "The onsets share the error of HSE06's gap. In our three tests on gaps that end in an empty f level, HSE06 without spin–orbit coupling lay 0 to 1.1 eV above the measured optical gap.", "Coordinates of k are in the reciprocal axes of the conventional cell.", "The remaining notes are on the crystal's structure and ground state.", "The gap in r²SCAN is typically 20 to 30% too narrow, by our tests."], "caution": "Some of these results are doubtful; see the notes after them.", "structure": {"cell": {"a": 7.631, "b": 10.898, "c": 9.583, "beta": 117.09}, "sites": [["K", "4e", 0.1477, 0.1278, 0.0454], ["K", "4e", 0.3339, 0.1158, 0.4558], ["Ce", "4e", 0.2562, 0.6394, 0.2806], ["P", "4e", 0.0655, 0.6383, 0.8539], ["P", "4e", 0.4642, 0.6304, 0.6375], ["O", "4e", 0.0282, 0.0203, 0.7371], ["O", "4e", 0.0347, 0.2467, 0.2457], ["O", "4e", 0.0547, 0.6426, 0.0106], ["O", "4e", 0.2446, 0.6056, 0.5284], ["O", "4e", 0.2797, 0.6486, 0.8808], ["O", "4e", 0.4381, 0.0217, 0.7498], ["O", "4e", 0.4478, 0.1434, 0.9786], ["O", "4e", 0.4934, 0.7494, 0.7319]], "relaxed_in": "r²SCAN", "starting_structure": "a calculated one from the Materials Project"}, "values": {"refractive_index_at_long_wavelengths": 1.83, "electronic_permittivity": 3.36, "refractive_index_at_589_nm": 1.93, "refractive_index_at_589_nm_by_polarisation": {"along a": 1.88, "along b": 1.95, "perpendicular to the ab plane": 1.96}, "birefringence_at_long_wavelengths": 0.057, "birefringence_at_589_nm": 0.08, "abbe_number": 8.6, "onset_of_direct_absorption_at_1_per_μm_eV": 3.13, "onset_above_band_gap_eV": 0.01, "onset_of_direct_absorption_at_10_per_μm_eV": 3.2, "direct_absorption_at_589_nm_per_μm": 0, "efficiency_of_an_ideal_solar_cell_0.5_μm_thick_by_direct_absorption_percent": 3.2}, "ground_state": {"method": "r²SCAN", "program": "dft", "energy_above_hull_meV_per_atom": 0, "magnetic_order": "none"}, "notes_on_the_results": {"notes": ["Every transition is moved up by 1.36 eV, which makes the least direct gap 3.12 eV, as in HSE06. That is also its band gap.", "The transition across r²SCAN's least direct gap, at a point near k = (0.15, 0, 0.05), is forbidden or nearly so: its Kane energy 2|p|²/m is under 0.01 eV. No transition at that point up to 3.0 eV higher has a mean Kane energy of 1 eV. But absorption is strong just above that gap, so the transition across the least direct gap doesn't describe the edge.", "The polarisations' onsets lie close together: their spread, from where one reaches 1 per μm to where all do, is 0.01 eV.", "Up to 10 eV, the mean ε₂, smoothed by 0.1 eV, has peaks of 3.9 at 3.5 eV, 0.88 at 4.6 eV and 0.66 at 8.4 eV.", "Sunlight (AM1.5G) offers 1.3 mA/cm² above the band gap of 3.12 eV, of which a film 500 nm thick on a mirror, with no reflection at its front, absorbs 1.2. With only the radiative loss of a perfect absorber with that gap, a film's efficiency would be 3.2%.", "Spin–orbit coupling, which is left out, narrows the least direct gap by 0.15 eV, and may move the onsets by as much.", "The remaining notes are on the crystal's structure and ground state.", "Learned potentials relaxed some other structures of this formula and put them higher, and DFT didn't calculate them, so one may still be lower."]}, "run_times": {"this_property": ["HSE06 single point with band energies (52 atoms, 20 k-points, bands at 8 k-points): 9.6 min on 32 vCPUs (AMD EPYC).", "r²SCAN single point with independent-particle optics (52 atoms, 24 k-points, 377 bands, k·p interpolation between the k-points): 48 s on 16 vCPUs (AMD EPYC).", "r²SCAN single point with independent-particle optics (52 atoms, 24 k-points, 1 k-point for the optics, 121 empty bands): 38 s on 16 vCPUs (AMD EPYC).", "Together these used 5.5 vCPU-hours."]}}